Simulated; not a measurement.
{"formula": "Rb2NaAlF6", "space_group": "Fm-3m", "property": "band gap under pressure", "method": {"name": "r²SCAN, from cells of slightly less and more volume with the shape and atoms relaxed, at 0 K", "program": "dft", "known_error": "In our tests of r²SCAN on nine mostly stiff crystals without moments, the gap's dE/d ln V was on average 1.0 eV from the measured one and its dE/dP 7 meV per GPa, though a soft crystal's error per GPa can be many times that."}, "notes": ["The remaining notes are on the crystal's structure and ground state.", "The gap of a halide in r²SCAN is typically 25 to 35% too narrow, by our tests."], "structure": {"cell": {"a": 8.271}, "sites": [["Rb", "8c", 0.25, 0.25, 0.25], ["Na", "4a", 0, 0, 0], ["Al", "4b", 0.5, 0.5, 0.5], ["F", "24e", 0.2794, 0, 0]], "relaxed_in": "r²SCAN", "starting_structure": "a calculated one from the Materials Project"}, "values": {"gap_slope_with_pressure_meV_per_GPa": 154, "gap_slope_with_log_volume_eV": -7.75, "least_direct_gap_slope_with_log_volume_eV": -7.75, "hydrostatic_bulk_modulus_GPa": 50.4}, "ground_state": {"method": "r²SCAN", "program": "dft", "energy_above_hull_meV_per_atom": 0, "band_gap_eV": 8.15, "magnetic_order": "none"}, "notes_on_the_results": {"notes": ["With 2% less and more volume (steps of 0.02 in ln V), and the shape and atoms relaxed, the pressure changes by +1.07 and −0.95 GPa, which is a bulk modulus of 50.4 GPa.", "The r²SCAN gap changes by +157 meV when squeezed and by −153 meV when stretched, so dE/d ln V is −7.75 eV and dE/dP is 153.7 meV per GPa.", "The gap stays direct, so the least direct gap has nearly the same slope."]}, "run_times": {"this_property": ["r²SCAN relaxation in a fixed cell, 3 runs (10 atoms, 7×7×7 k-mesh, 3 steps): 6 to 20 s each on 4 vCPUs, summing to 40 s.", "r²SCAN single point with band energies, 3 runs (10 atoms, 4×4×4 k-mesh, bands at 22 k-points): 6 to 9 s each on 4 vCPUs (AMD EPYC), summing to 23 s.", "Together these used 4.2 vCPU-minutes."]}}